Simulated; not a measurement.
{"formula": "Hf6WSb2", "space_group": "P-62m", "property": "relaxed structure and formation energy", "method": {"name": "r²SCAN", "program": "dft", "known_error": "On compounds other than oxides and halides in our tests, it missed measured formation enthalpies by 0.06 eV per atom and volumes by 1.6% on average. Its competing phases and elements may have used any of our builds. Put on one zero, their energies agreed within 0.13 meV per atom in nine of ten, but about one magnetic run in fifty ended in another state."}, "notes": ["A learned potential took the relaxation's first steps, and DFT finished it. No distortion of lower symmetry was looked for, except any that an order of spins or orbitals brings, so the crystal may be unstable against one.", "The values with spin–orbit coupling rest on a further run, with no atom moved. All the others leave it out.", "The hull is built from a list of measured and predicted phases of these elements, in the same method. Most of those were relaxed by a learned potential and then loosely by DFT, which in a few left the potential's cell as it was.", "In our tests the cohesive energies of 22 transition metals missed by 0.4 eV per atom on average, and a compound carries its elements' errors in proportion.", "The states at the Fermi level are averaged over about 0.1 eV.", "A label such as Hf1 counts that element's sites, in the structure's order.", "The formation energy is relative to hcp Hf, bcc W and rhombohedral Sb.", "Our list of phases has no other structure of this formula, so none was compared."], "structure": {"cell": {"a": 7.779, "c": 3.684}, "sites": [["Hf", "3f", 0.3945, 0, 0], ["Hf", "3g", 0.7488, 0, 0.5], ["W", "1a", 0, 0, 0], ["Sb", "2d", "1/3", "2/3", 0.5]], "relaxed_in": "r²SCAN", "before_relaxation": {"source": "a calculated one from the Open Quantum Materials Database", "space_group": "P-62m", "cell": {"a": 7.821, "c": 3.661}, "sites": [["Hf", "3f", 0.3927, 0, 0], ["Hf", "3g", 0.747, 0, 0.5], ["W", "1a", 0, 0, 0], ["Sb", "2d", "1/3", "2/3", 0.5]]}}, "values": {"formation_energy_eV_per_atom": -0.324, "energy_above_hull_meV_per_atom": 83, "cohesive_energy_eV_per_atom": 6.02, "band_gap_eV": 0.0, "states_at_fermi_level_per_eV_per_atom": 0.61, "unenhanced_sommerfeld_coefficient_mJ_per_K2_per_mol_of_atoms": 1.44, "density_g_per_cm3": 12.89, "volume_Å3_per_atom": 21.45, "magnetic_order": "none", "formation_energy_with_spin_orbit_eV_per_atom": -0.32, "band_gap_with_spin_orbit_eV": 0.0, "states_at_fermi_level_with_spin_orbit_per_eV_per_atom": 0.62, "dimensions_of_bonding": 3, "is_polar": false, "nearest_neighbours_Å": {"Hf–W": 2.69, "Hf–Sb": 2.96}, "neighbours": {"Hf1": "4 Sb at 3.02 Å, 1 W at 3.07 Å and 8 Hf (4 at 3.26, 2 at 3.32 and 2 at 3.68 Å)", "Hf2": "2 W at 2.69 Å (87° apart), 2 Sb at 2.96 Å and 10 Hf at 3.26 to 3.68 Å", "W": "9 Hf (6 at 2.69 and 3 at 3.07 Å)", "Sb": "9 Hf (3 at 2.96 and 6 at 3.02 Å)"}, "shortest_distances_of_other_pairs_Å": {"W–W": 3.68, "Sb–Sb": 3.68}, "lowest_mixture_of_other_formulas": [{"formula": "Hf3Sb", "space_group": "I-4", "share_of_atoms": 0.667, "formation_energy_eV_per_atom": -0.439, "structure_is_from": "the Materials Project"}, {"formula": "Hf2Sb", "space_group": "Pnnm", "share_of_atoms": 0.167, "formation_energy_eV_per_atom": -0.524, "structure_is_by_analogy": true}, {"formula": "HfW2", "space_group": "Fd-3m", "share_of_atoms": 0.167, "formation_energy_eV_per_atom": -0.166, "structure_is_from": "the Materials Project"}], "energy_above_that_mixture_meV_per_atom": 83}, "notes_on_the_results": {"notes": ["No lower state came from starting with parallel spins."]}, "run_times": {"relaxation_and_ground_state": ["The learned potential PET-MAD, first guess at the structure, which DFT may not use (9 atoms): 8 s on 4 vCPUs (AMD EPYC).", "r²SCAN single point, 5 runs (9 atoms): from 30 s (54 k-points, spin-polarised) to 81 s (686 k-points) on 4 vCPUs (Intel Xeon), summing to 4.5 min.", "r²SCAN relaxation (9 atoms, 250 k-points, 5 steps): 44 s on 4 vCPUs (Intel Xeon).", "r²SCAN single point with band energies (9 atoms, 275 k-points, bands at 132 k-points): 19 s on 16 vCPUs (Intel Xeon).", "r²SCAN single point with density of states (9 atoms, 128 k-points, 1,024-point k-mesh for the density of states): 61 s on 4 vCPUs (Intel Xeon).", "r²SCAN+SOC single point with density of states (9 atoms, 128 k-points, 1,024-point k-mesh for the density of states): 43 s on 16 vCPUs (Intel Xeon).", "Together these used 42 vCPU-minutes."]}}